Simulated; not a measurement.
{"formula": "PrSi2P6", "space_group": "Cmc2_1", "property": "Bader charges", "method": {"name": "r²SCAN, with Bader's analysis of the density", "program": "our DFT code", "known_error": "In our tests on ten compounds of lanthanides with 4f in the core, our DFT code's charge on the lanthanide was 0.03 to 0.08 e higher than VASP's, and no other element's differed by more."}, "notes": ["Sites are numbered by element in the order of the structure's list, and are given only where an element's atoms differ by 0.05 e or more.", "A Bader charge is not an oxidation state: in a salt it's usually smaller, and in an alloy it also counts how the atoms share the space.", "Our own script averages the atoms' charges, and gives any maximum of the density on a bond between two like atoms of a non-metal or metalloid to those atoms.", "The remaining notes are on the crystal's structure and ground state.", "Pr is calculated as trivalent, with its 4f electrons held in the core, so their moment and levels are left out. Its PAW file is pslibrary's, regenerated with an added f projector that was set by agreement with VASP."], "structure": {"cell": {"a": 10.157, "b": 28.215, "c": 10.416}, "sites": [["Pr", "4a", 0, 0.0405, 0], ["Pr", "4a", 0, 0.2334, 0.4614], ["Pr", "4a", 0, 0.3111, 0.9858], ["Pr", "4a", 0, 0.4196, 0.5759], ["Si", "8b", 0.1602, 0.0806, 0.3999], ["Si", "8b", 0.1706, 0.4335, 0.2188], ["Si", "8b", 0.1708, 0.1781, 0.191], ["Si", "8b", 0.1765, 0.1656, 0.8582], ["P", "4a", 0, 0.0425, 0.2986], ["P", "4a", 0, 0.0779, 0.7214], ["P", "4a", 0, 0.1562, 0.7235], ["P", "4a", 0, 0.227, 0.176], ["P", "4a", 0, 0.3202, 0.7065], ["P", "4a", 0, 0.3452, 0.372], ["P", "4a", 0, 0.425, 0.9393], ["P", "4a", 0, 0.4685, 0.1153], ["P", "8b", 0.1533, 0.0475, 0.599], ["P", "8b", 0.1542, 0.3541, 0.2255], ["P", "8b", 0.1597, 0.4574, 0.8248], ["P", "8b", 0.1629, 0.2685, 0.689], ["P", "8b", 0.1996, 0.4708, 0.4045], ["P", "8b", 0.2027, 0.1564, 0.3987], ["P", "8b", 0.2035, 0.1224, 0.039], ["P", "8b", 0.2056, 0.2427, 0.8856]], "relaxed_in": "r²SCAN", "starting_structure": "a calculated one from the Materials Project"}, "values": {"mean_charges_e": {"Pr": 1.82, "Si": 2.09, "P": -1.0}, "charges_of_unlike_sites_e": {"Si1": 2.14, "Si2": 2.1, "Si3": 2.07, "Si4": 2.03, "P1": -1.6, "P2": -0.17, "P3": -1.02, "P4": -1.63, "P5": -0.56, "P6": -0.41, "P7": -0.15, "P8": -1.11, "P9": -1.13, "P10": -1.17, "P11": -0.66, "P12": -0.66, "P13": -0.95, "P14": -1.57, "P15": -1.53, "P16": -0.99}, "mean_basin_volumes_Å3": {"Pr": 20.9, "Si": 8.6, "P": 24.7}}, "ground_state": {"method": "r²SCAN", "program": "our DFT code", "energy_above_hull_meV_per_atom": 0, "magnetic_order_without_4f_moments": "none"}, "notes_on_the_results": {"notes": ["The remaining notes are on the crystal's structure and ground state.", "At its size, the gap in r²SCAN is typically 20 to 40% too narrow, by our tests, and can be under half the real one."]}, "run_times": {"this_property": ["Our DFT code, r²SCAN single point with Bader charges (72 atoms, 36 k-points): 98 s on 16 vCPUs (AMD EPYC)."]}}